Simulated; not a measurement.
{"formula": "ZnAl2O4", "space_group": "Fd-3m", "property": "lattice thermal conductivity", "of": {"temperature_K": 600}, "method": {"name": "the phonons' Boltzmann equation with three-phonon, four-phonon and isotope scattering, and wave-like tunnelling between branches, on forces from r²SCAN", "program": "The DFT code, phono3py 4.13 and FourPhonon 1.3, with our own scripts for the force constants", "known_error": "In our test of r²SCAN near 300 K on 44 crystals that are bonded in three dimensions, it lay typically 13% above single crystals' measured values and 50% above polycrystals', and one in ten was off by a factor of 2."}, "notes": ["The crystal is taken as perfectly ordered, and any mixing of its elements on one kind of site, as in a solid solution, would usually lower the conductivity, and greatly if their masses differ widely.", "The conductivity is a mean over directions, for the perfect lattice as it is at 0 K, whether or not that survives to this temperature.", "The force constants were fitted to the forces in 44 randomly displaced supercells, with Born charges found by perturbation theory with r²SCAN.", "The strongest bonds set the cubic forces' share, which says little of a loosely held atom.", "The carriers' medians are weighted by the heat that each mode carries, and that of the free path needn't be the product of the other two. These medians follow whichever modes still carry the heat, so more scattering can raise them.", "Branches are counted from the lowest at each wavevector.", "The phonons' mesh has 729 wavevectors, and a listed mode's share of the heat is that of all its equivalent wavevectors together. The modes nearest Γ also stand for the longer waves that the mesh misses, so their shares, and those of the lowest frequencies, depend on the mesh.", "Tunnelling between branches is in the conductivity, and is left out of the shares of the heat and of the medians. Tunnelling isn't calculated again for any figure in grains, with one isotope or without four-phonon scattering.", "The grains' walls are taken to scatter every phonon.", "Wavevectors q are in the reciprocal axes of the conventional cell.", "The remaining notes are on the crystal's structure and ground state.", "The gap in r²SCAN is typically 20 to 30% too narrow, by our tests."], "values": {"conductivity_W_per_m_K": 13, "isotopically_pure_conductivity_W_per_m_K": 13, "conductivity_in_100_nm_grains_W_per_m_K": 8.8, "lattice_thermal_diffusivity_mm2_per_s": 3.2, "isochoric_heat_capacity_MJ_per_m3_K": 3.94, "heat_carriers": {"median_free_path_nm": 40, "median_speed_km_per_s": 4.4, "median_lifetime_ps": 7.2, "percent_of_heat_capacity_that_carries_half_the_heat": 0.72}, "frequency_below_which_heat_is_carried_cm-1": {"50%": 106, "90%": 333}, "percent_of_heat_by_frequency_cm-1": {"0 to 50": 10, "50 to 100": 36, "100 to 150": 26, "150 to 200": 5, "200 to 250": 2, "250 to 300": 8, "300 to 350": 5, "350 to 400": 1, "400 to 450": 2, "450 to 500": 1, "over 500": 4}, "percent_of_heat_by_branch": {"1": 25, "2": 27, "3": 23, "4": 0, "5": 0, "6": 1, "7 to 42": 23}, "modes_that_carry_the_most_heat": [{"branch": 3, "at": "q = (1/9, 1/9, 1/9)", "equivalent_wavevectors": 8, "frequency_cm-1": 74, "speed_km_per_s": 9.0, "lifetime_ps": 21, "percent_of_heat": 9.0}, {"branch": 1, "at": "q = (1/9, 1/9, 1/9)", "equivalent_wavevectors": 8, "frequency_cm-1": 36, "speed_km_per_s": 4.4, "lifetime_ps": 41, "percent_of_heat": 4.2}, {"branch": 2, "at": "q = (1/9, 1/9, 1/9)", "equivalent_wavevectors": 8, "frequency_cm-1": 36, "speed_km_per_s": 4.4, "lifetime_ps": 41, "percent_of_heat": 4.2}, {"branch": 3, "at": "q = (1/3, 1/9, 1/9)", "equivalent_wavevectors": 24, "frequency_cm-1": 127, "speed_km_per_s": 7.4, "lifetime_ps": 6.1, "percent_of_heat": 3.8}, {"branch": 3, "at": "q = (2/9, 0, 0)", "equivalent_wavevectors": 6, "frequency_cm-1": 74, "speed_km_per_s": 7.8, "lifetime_ps": 15, "percent_of_heat": 3.5}, {"branch": 2, "at": "q = (1/3, 1/9, 1/9)", "equivalent_wavevectors": 24, "frequency_cm-1": 78, "speed_km_per_s": 4.7, "lifetime_ps": 14, "percent_of_heat": 3.5}, {"branch": 1, "at": "q = (1/3, 1/9, 1/9)", "equivalent_wavevectors": 24, "frequency_cm-1": 72, "speed_km_per_s": 5.1, "lifetime_ps": 12, "percent_of_heat": 3.5}, {"branch": 2, "at": "q = (2/9, 2/9, 0)", "equivalent_wavevectors": 12, "frequency_cm-1": 72, "speed_km_per_s": 5.3, "lifetime_ps": 18, "percent_of_heat": 3.2}], "heat_capacity_weighted_anharmonic_linewidth_percent_of_frequency": 2.0, "cubic_forces_at_classical_thermal_displacements_percent_of_harmonic": 17, "four_phonon_percent_of_heat_carrying_phonons_scattering": 6, "tunnelling_percent_of_conductivity": 8}, "structure": {"origin_choice": 2, "cell": {"a": 8.079}, "sites": [["Zn", "8a", 0.125, 0.125, 0.125], ["Al", "16d", 0.5, 0.5, 0.5], ["O", "32e", 0.2641, 0.2641, 0.2641]], "relaxed_in": "r²SCAN", "starting_structure": "a measured one from the Crystallography Open Database"}, "ground_state": {"method": "r²SCAN", "program": "dft", "energy_above_hull_meV_per_atom": 0, "magnetic_order": "none"}, "notes_on_the_results": {"notes": ["The conductivity would be 6% higher without four-phonon scattering, and unchanged in the relaxation-time approximation.", "Our own correction for the longest sound waves, which phono3py's mesh samples poorly, gives 13% of the conductivity.", "A separate calculation of its harmonic spectrum, by frozen waves, found no imaginary mode at its own wavevectors."]}, "run_times": {"this_property": ["Drawing of randomly displaced supercells: 1 s on 4 vCPUs (AMD EPYC).", "r²SCAN single point, 16 runs: from 9 s (42 atoms, 9 k-points) to 40 s (56 atoms, 9 k-points) on 4 vCPUs, summing to 5.6 min.", "r²SCAN single point, 32 runs: from 4 s (42 atoms, 18 k-points) to 26 s (70 atoms, 9 k-points) on 16 vCPUs, summing to 5.8 min.", "r²SCAN DFPT permittivity and Born charges with their ground state (14 atoms, 4×4×4 k-mesh, 4×4×4 k-mesh for the field's response in a reduced basis): 84 s on 4 vCPUs (Intel Xeon).", "phono3py and FourPhonon, phonon Boltzmann transport with three-phonon scattering and randomly sampled four-phonon processes, after a fit of force constants to given forces (14 atoms, 729 three-phonon q-points): 92 s on 16 vCPUs (AMD EPYC).", "Together these used 2.4 vCPU-hours."]}}